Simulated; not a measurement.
{"formula": "WMoTe2Se2", "space_group": "P-3m1", "property": "band gap", "method": {"name": "HSE06, without phonons or spin–orbit coupling, but for the values that name the coupling", "program": "dft", "known_error": "In our tests on 150 semiconductors to which it gave 1 to 4 eV, HSE06 missed the measured gap by 0.3 eV on average, and was up to about 1 eV too narrow in ionic ones."}, "notes": ["The change that spin–orbit coupling makes to the gap is from HSE06 made self-consistent with it.", "In our tests on 16 gaps under 4 eV, HSE06 with the coupling was 0.2 eV narrower than measured on average, and it can be 1 eV narrower in an ionic crystal."], "values": {"band_gap_eV": 1.03, "gap_type": "direct", "valence_top_at": "K", "conduction_bottom_at": "K", "least_direct_gap_eV": 1.03, "band_gap_with_spin_orbit_eV": 0.88, "least_direct_gap_with_spin_orbit_eV": 0.88}, "structure": {"cell": {"a": 3.412, "c": 27.416}, "sites": [["W", "2d", "1/3", "2/3", 0.1181], ["Mo", "2d", "1/3", "2/3", 0.6319], ["Te", "2d", "1/3", "2/3", 0.3009], ["Te", "2d", "1/3", "2/3", 0.4354], ["Se", "2d", "1/3", "2/3", 0.8225], ["Se", "2d", "1/3", "2/3", 0.9412]], "relaxed_in": "r²SCAN+rVV10", "starting_structure": "a calculated one from the Alexandria database"}, "ground_state": {"method": "r²SCAN+rVV10", "program": "dft", "energy_above_hull_meV_per_atom": 35, "band_gap_eV": 0.74, "band_gap_with_spin_orbit_eV": 0.65, "magnetic_order": "none"}, "run_times": {"this_property": ["HSE06 single point with band energies, 2 runs (12 atoms): 16 s (25 k-points, bands at 1 k-point) and 52 s (64 k-points, bands at 5 k-points) on 16 vCPUs (AMD EPYC).", "HSE06 single point (12 atoms, 64 k-points): 28 s on 16 vCPUs (Intel Xeon).", "HSE06+SOC single point with band energies (12 atoms, 25 k-points, bands at 1 k-point): 71 s on 32 vCPUs (AMD EPYC).", "Together these used 63 vCPU-minutes."]}}